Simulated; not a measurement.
{"formula": "CrMnCuAu", "space_group": "I-4m2", "property": "magnetic moments under pressure", "method": {"name": "r²SCAN, from cells of slightly less and more volume with the shape and atoms relaxed, at 0 K", "program": "dft", "known_error": "In our tests of r²SCAN on three strongly magnetic metals, the net moment's fall with pressure was within 12% of the measured one in two of them, but three times too small in YFe₂, and in 29 crystals whose d ln m/d ln V was 1 or more, another meta-GGA found no magnetic order in half, and typically differed by a factor of two in the rest."}, "notes": ["r²SCAN can give V, Cr or Mn moments that are too large, or that the real metal lacks, and may then make it far too soft. In one test, on ten metals in which a third or more of the atoms were of those elements and had at least 1 μB, three bulk moduli were 24 to 43% below the measured ones, and the rest within 18%.", "The values leave out spin–orbit coupling.", "The remaining notes are on the crystal's structure and ground state.", "r²SCAN puts the magnetic metals Cr, Fe and Co too low in energy beside many of their compounds, so one that has been made can seem unstable, most of all where that element is among its competing phases.", "r²SCAN can give a metal moments that are too large, or that the real one lacks, and can choose the wrong order."], "values": {"log_moment_slope_with_log_volume": 0.55, "hydrostatic_bulk_modulus_GPa": 121}, "structure": {"cell": {"a": 3.873, "c": 7.759}, "sites": [["Cr", "2a", 0, 0, 0], ["Mn", "2c", 0, 0.5, 0.25], ["Cu", "2d", 0, 0.5, 0.75], ["Au", "2b", 0, 0, 0.5]], "relaxed_in": "r²SCAN", "starting_structure": "a calculated one from the Alexandria database"}, "ground_state": {"method": "r²SCAN", "program": "dft", "energy_above_hull_meV_per_atom": 39, "magnetic_order": "ferrimagnetic"}, "notes_on_the_results": {"notes": ["With 2% less and more volume (steps of 0.02 in ln V), and the shape and atoms relaxed, in the same magnetic order, the pressure changes by +2.54 and −2.31 GPa, which is a bulk modulus of 121 GPa. Each 1% of volume changes a by 0.32% and c by 0.36%.", "The integral of the spin density's size, which is 2.03 μB per atom, changes by −1.12% when squeezed and by +1.07% when stretched, so d ln m/d ln V is 0.55. The net moment changes by −0.001 and +0.002 μB per formula unit."]}, "run_times": {"this_property": ["r²SCAN relaxation in a fixed cell, 5 runs (4 atoms, 3,456 k-points, spin-polarised, 1 step): 20 to 29 s each on 16 vCPUs (Intel Xeon), summing to 2.0 min."]}}